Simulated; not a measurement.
{"formula": "Sc5Ga2Sb", "space_group": "I4/mcm", "property": "a calculation that gave no result", "of": {"calculation": "magnetocrystalline anisotropy", "settings": {"functional": "r2SCAN", "self-consistent": false}}, "method": {"name": "magnetocrystalline anisotropy, for the crystal as relaxed in r²SCAN", "program": "dft"}, "caution": "The crystal's structure or ground state is in some doubt; see the notes after the results.", "structure": {"cell": {"a": 7.339, "c": 12.759}, "sites": [["Sc", "4c", 0, 0, 0], ["Sc", "16l", 0.161, 0.661, 0.1447], ["Ga", "8h", 0.368, 0.868, 0], ["Sb", "4a", 0, 0, 0.25]], "relaxed_in": "r²SCAN", "starting_structure": "a calculated one from the Alexandria database"}, "ground_state": {"method": "r²SCAN", "program": "dft", "energy_above_hull_meV_per_atom": 9, "magnetic_order": "ferromagnetic"}, "notes_on_the_results": {"notes": ["The anisotropy is not settled, since the spins' response to spin–orbit coupling could not be solved.", "The remaining notes are on the crystal's structure and ground state.", "DFT often gives a metal weak moments that the real one lacks, so this one's may not be real."]}, "run_times": {"this_calculation": ["r²SCAN single point with force-theorem magnetic anisotropy, stopped by an error (16 atoms, 5×5×5 k-mesh, spin-polarised): 54 s on 16 vCPUs (AMD EPYC)."]}}